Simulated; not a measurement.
{"formula": "SrB4O6F2", "space_group": "P-1", "property": "electric field gradients and quadrupole couplings", "method": {"name": "r²SCAN", "program": "dft", "known_error": "In our tests on 74 crystals, 83 quadrupole couplings of various elements lay typically 10% from the measured ones, and within 25% four times in five, though small ones can be far off."}, "notes": ["The gradients are for atoms at rest. Vzz is the tensor's principal value of largest size. A coupling is the size of eQVzz/h, for the isotope's tabulated quadrupole moment Q (Stone, IAEA, INDC(NDS)-0833, 2021). A site's number counts its element's sites in the structure's order.", "The remaining notes are on the crystal's structure and ground state.", "The gap in r²SCAN is typically 20 to 30% too narrow, by our tests."], "caution": "Some of these results are doubtful; see the notes after them.", "structure": {"cell": {"a": 6.485, "b": 6.56, "c": 9.236, "alpha": 68.4, "beta": 77.26, "gamma": 60.6}, "sites": [["Sr", "2i", 0.2064, 0.1218, 0.2667], ["B", "2i", 0.1245, 0.2281, 0.7298], ["B", "2i", 0.3178, 0.5959, 0.2801], ["B", "2i", 0.2897, 0.4318, 0.8282], ["B", "2i", 0.3492, 0.8073, 0.6997], ["O", "2i", 0.0837, 0.762, 0.2966], ["O", "2i", 0.1142, 0.4238, 0.7556], ["O", "2i", 0.2243, 0.6831, 0.8093], ["O", "2i", 0.3286, 0.0196, 0.7294], ["O", "2i", 0.3937, 0.3515, 0.3146], ["O", "2i", 0.4688, 0.6987, 0.2307], ["F", "2i", 0.2545, 0.892, 0.5452], ["F", "2i", 0.279, 0.3021, -0.008]], "relaxed_in": "r²SCAN", "starting_structure": "a calculated one from the Open Quantum Materials Database"}, "values": {"sites": {"Sr": {"Vzz_1e21_V_per_m2": 3.95, "asymmetry": 0.84, "isotope": "87Sr", "quadrupole_coupling_size_MHz": 29.1, "highest_NQR_line_MHz": 4.57}, "B1": {"Vzz_1e21_V_per_m2": 2.47, "asymmetry": 0.3, "Vzz_axis": "at 89° to its shortest bond (to O)", "isotope": "11B", "quadrupole_coupling_size_MHz": 2.43, "highest_NQR_line_MHz": 1.23}, "B2": {"Vzz_1e21_V_per_m2": 2.58, "asymmetry": 0.11, "Vzz_axis": "at 88° to its shortest bond (to O)", "isotope": "11B", "quadrupole_coupling_size_MHz": 2.53, "highest_NQR_line_MHz": 1.27}, "B3": {"Vzz_1e21_V_per_m2": 0.62, "asymmetry": 0.87, "Vzz_axis": "at 82° to its shortest bond (to O)", "isotope": "11B", "quadrupole_coupling_size_MHz": 0.608, "highest_NQR_line_MHz": 0.34}, "B4": {"Vzz_1e21_V_per_m2": 0.95, "asymmetry": 0.71, "Vzz_axis": "towards a neighbouring F", "isotope": "11B", "quadrupole_coupling_size_MHz": 0.934, "highest_NQR_line_MHz": 0.504}, "O1": {"Vzz_1e21_V_per_m2": 9.2, "asymmetry": 0.44, "isotope": "17O", "quadrupole_coupling_size_MHz": 5.69, "highest_NQR_line_MHz": 1.65}, "O2": {"Vzz_1e21_V_per_m2": 9.01, "asymmetry": 0.32, "isotope": "17O", "quadrupole_coupling_size_MHz": 5.58, "highest_NQR_line_MHz": 1.64}, "O3": {"Vzz_1e21_V_per_m2": 9.71, "asymmetry": 0.64, "isotope": "17O", "quadrupole_coupling_size_MHz": 6.01, "highest_NQR_line_MHz": 1.69}, "O4": {"Vzz_1e21_V_per_m2": 9.02, "asymmetry": 0.03, "isotope": "17O", "quadrupole_coupling_size_MHz": 5.58, "highest_NQR_line_MHz": 1.67}, "O5": {"Vzz_1e21_V_per_m2": 7.75, "asymmetry": 0.14, "isotope": "17O", "quadrupole_coupling_size_MHz": 4.8, "highest_NQR_line_MHz": 1.43}, "O6": {"Vzz_1e21_V_per_m2": 8.09, "asymmetry": 0.31, "isotope": "17O", "quadrupole_coupling_size_MHz": 5.01, "highest_NQR_line_MHz": 1.47}, "F1": {"Vzz_1e21_V_per_m2": 13.9, "asymmetry": 0.03}, "F2": {"Vzz_1e21_V_per_m2": 15.1, "asymmetry": 0.02}}}, "ground_state": {"method": "r²SCAN", "program": "dft", "energy_above_hull_meV_per_atom": 4, "magnetic_order": "none"}, "notes_on_the_results": {"notes": ["By Löwdin's projections, B1's p orbital along the axis of Vzz holds 0.50 electrons, and the two across it 0.61 each on average; B2's p orbital along the axis of Vzz holds 0.49 electrons, and the two across it 0.61 each on average; B4's p orbital along the axis of Vzz holds 0.52 electrons, and the two across it 0.58 each on average. These counts move charge from anions to cations, so they compare only between sites with like neighbours, and to about 0.03 electron. In our tests an imbalance of under 0.2 electron followed the gradient poorly.", "Where the asymmetry is near 1, Vzz's sign and axis say little."]}, "run_times": {"this_property": ["r²SCAN single point with electric field gradients (26 atoms, 144 k-points): 12 s on 16 vCPUs (AMD EPYC).", "r²SCAN single point (26 atoms, 144 k-points): 36 s on 16 vCPUs (Intel Xeon).", "Together these used 13 vCPU-minutes."]}}